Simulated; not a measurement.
{"formula": "Co3GeSi2", "space_group": "P6/mmm", "property": "phonon-limited electrical resistivity", "method": {"name": "An attempt at harmonic phonons and their coupling to the electrons by linear response in r²SCAN, without spin–orbit coupling", "program": "dft", "known_error": "In our tests, several metals that have been made had an imaginary phonon in PBEsol, and of the 48 that didn't, three had one in r²SCAN."}, "notes": ["The remaining notes are on the crystal's structure and ground state.", "r²SCAN puts the magnetic metals Cr, Fe and Co too low in energy beside many of their compounds, so one that has been made can seem unstable, most of all where that element is among its competing phases."], "structure": {"cell": {"a": 4.863, "c": 3.689}, "sites": [["Co", "3f", 0.5, 0, 0], ["Ge", "1a", 0, 0, 0], ["Si", "2d", "1/3", "2/3", 0.5]], "relaxed_in": "r²SCAN", "starting_structure": "a calculated one from the Alexandria database"}, "values": {"resistivity_300K_microohm_cm": null}, "ground_state": {"method": "r²SCAN", "program": "dft", "energy_above_hull_meV_per_atom": 99, "magnetic_order": "none"}, "notes_on_the_results": {"notes": ["No value is given. In r²SCAN it has an imaginary harmonic phonon, of 16.0i meV at Γ. The crystal may distort, or be held by its atoms' own motion, or the functional may be wrong. In that phonon, Co has 100% of the atoms' mean square displacement. That displacement is 100% in the plane of a and b. Of the mean square motion between Co and its nearest neighbours (Co, Ge and Si), 11% is along the bonds and the rest across them."]}, "run_times": {"this_property": ["r²SCAN single point, 2 runs (6 atoms): 8 s (150 k-points) and 13 s (1,400 k-points) on 4 vCPUs (Intel Xeon).", "r²SCAN relaxation (6 atoms, 640 k-points, 4 steps): 13 s on 4 vCPUs (Intel Xeon).", "r²SCAN DFPT electron–phonon coupling with its ground state, Boltzmann resistivity and Eliashberg equations, stopped early after an imaginary phonon (6 atoms, 9×9×9 k-mesh, 3×3×3 q-mesh): 49 s on 60 vCPUs (AMD EPYC).", "Together these used 51 vCPU-minutes."]}}